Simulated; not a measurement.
{"formula": "CuAl4", "space_group": "I4/m", "property": "orbital make-up of the electronic states", "method": {"name": "r²SCAN, with Löwdin's projections of the states", "program": "our DFT code", "known_error": "In our tests on 61 crystals, our DFT code and VASP agreed within 0.05 eV on a centre and 1 point on a share nine times in ten, but another choice of orbitals often changes a share by 10 to 60% of itself, and typically moves a centre by 0.1 eV, or by 0.3 for an early metal's d and 0.7 for a metal's p."}, "notes": ["Our DFT code projects the states on free atoms' orbitals, made orthogonal by Löwdin's method, and our own script averages over energy, so counts and shares are approximate.", "A shell's centre is the mean energy of the middle 80% of its filled states, over all its element's atoms, and its marks are the means around their 10% and 90% points. Its count includes its share of the bonds, so a formally empty shell has one too.", "Energies are from the Fermi level, and states are counted down to −12 eV, or −17 for Al 3p. A shell may have gaps between its marks, so its centre is a mean and needn't be a level. Weight in a distant band can pull a mark far out, and the centre too.", "Densities of states are of both spins, and are converged to about 5%, except beside narrow peaks and in dips. Those at the Fermi level are averaged over about 0.1 eV, so beside a steep edge they take in its tail.", "The rest of the states lies in shells that aren't named, such as most elements' outer s, or in no orbital, as between the atoms. Most metals' empty p shells aren't projected on, so their neighbours' counts and shares take in part of that weight."], "structure": {"cell": {"a": 6.186, "c": 3.914}, "sites": [["Cu", "2a", 0, 0, 0], ["Al", "8h", 0.202, 0.3952, 0]], "relaxed_in": "r²SCAN", "starting_structure": "a calculated one from the Alexandria database"}, "values": {"filled_shells": {"Cu 3d": {"electrons_per_atom": 9.7, "centre_eV": -3.83, "lower_mark_eV": -4.7, "upper_mark_eV": -2.7}, "Al 3p": {"electrons_per_atom": 2.2, "centre_eV": -4.56, "lower_mark_eV": -9.0, "upper_mark_eV": -0.9}}, "states_at_the_fermi_level_per_eV_per_atom": 0.33, "mean_states_per_eV_per_atom_in_ranges_from_the_fermi_level": {"−1.5 to 0 eV": 0.34, "−0.3 to 0 eV": 0.31, "0 to 0.3 eV": 0.37, "0 to 1.5 eV": 0.36}, "shares_at_the_fermi_level_percent": {"Al 3p": 57, "Cu 3d": 7, "the rest": 36}, "states_at_the_fermi_level_per_eV_per_atom_of_its_element": {"Cu 3d": 0.12, "Al 3p": 0.24}}, "ground_state": {"method": "r²SCAN", "program": "our DFT code", "energy_above_hull_meV_per_atom": 107, "magnetic_order": "none"}, "notes_on_the_results": {"notes": ["Within 1.5 eV of the Fermi level the density of states, per eV and atom and averaged over about 0.1 eV, is highest (0.39) at +0.30 eV. Within 1.5 eV of the Fermi level it is lowest (0.31) at −0.20 eV."]}, "run_times": {"this_property": ["Our DFT code, r²SCAN single point with density of states (5 atoms, 11×11×11 k-mesh, 20×20×20 k-mesh for the density of states): 12 s on 16 vCPUs (AMD EPYC)."]}}